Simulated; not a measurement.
{"formula": "Li2CdZnF6", "space_group": "R3", "property": "band gap", "method": {"name": "HSE06, without phonons or spin–orbit coupling, but for the values that name the coupling", "program": "dft"}, "values": {"band_gap_eV": 6.34, "gap_type": "direct", "valence_top_at": "Γ", "conduction_bottom_at": "Γ", "least_direct_gap_eV": 6.34, "band_gap_with_spin_orbit_eV": 6.32}, "structure": {"cell": {"a": 5.211, "c": 14.018}, "sites": [["Li", "3a", 0, 0, 0], ["Li", "3a", 0, 0, 0.4955], ["Cd", "3a", 0, 0, 0.2126], ["Zn", "3a", 0, 0, 0.7046], ["F", "9b", 0.0081, 0.3231, 0.0995], ["F", "9b", 0.02, 0.6237, 0.2712]], "relaxed_in": "r²SCAN", "starting_structure": "a calculated one from the Alexandria database"}, "ground_state": {"method": "r²SCAN", "program": "dft", "energy_above_hull_meV_per_atom": 31, "band_gap_eV": 4.68, "magnetic_order": "none"}, "notes_on_the_results": {"notes": ["The gap with spin–orbit coupling is HSE06's, less the 0.02 eV that the coupling takes from the gap in r²SCAN on this structure."], "on_the_method": {"known_error": "In our tests on 19 halides to which it gave over 6 eV, HSE06 was 2 eV narrower than the measured gap on average."}}, "run_times": {"this_property": ["HSE06 single point with band energies (10 atoms, 4×4×4 k-mesh, bands at 1 k-point): 6 s on 16 vCPUs (AMD EPYC).", "r²SCAN+SOC single point with band energies (10 atoms, 98 k-points, with a search for the band edges over many further k-points): 7 s on 16 vCPUs (AMD EPYC).", "Together these used 3.5 vCPU-minutes.", "Of these, the runs added for a study of the band edges with spin–orbit coupling (methods run: r²SCAN+SOC) used 1.9 vCPU-minutes.", "A calculation may also rest on runs that weren't added for it."]}}